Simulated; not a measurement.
{"material": "ScGa₂ on GaAs(001)", "family": "metallic compounds on III–V and II–VI semiconductors", "design": {"semiconductor": "GaAs", "face": "(001)", "contact": "ScGa2"}, "name": "ScGa₂ on GaAs(001)", "semiconductor": "GaAs", "semiconductor_face": "(001)", "contact": "ScGa2", "contact_structure": "relaxed from COD 1523235", "contact_space_group": "Imma", "spin": "none, so any magnetic order is left out", "terminating_element": null, "segregated_element": null, "method": "Periodic cells of alternating semiconductor and contact, each with two interfaces and its own orientation of the contact, which takes the strain. The learned potential PET-MAD chose each cell's endings and arrangement. Our DFT code then relaxed all but the semiconductor's middle in r²SCAN (PAW, 480 eV). A barrier joins r²SCAN's Fermi level to the bulk's HSE06 band edges through the electrostatic potential in that middle, with spin–orbit coupling in the valence edge. It and the interface energy are means of the cell's two interfaces. The interface energy is against the bulk semiconductor and the strained contact, whose strain energy is the learned potential's, at the chemical potentials given, and against the pure element for any added atoms. A relaxation has settled once its forces are under 0.12 eV/Å and the next step promises under 0.03 eV, or once they are under 0.35 eV/Å and two steps have gained under 0.03 eV.", "check_against_measurements": {"summary": "This method failed its comparison with measurements on such contacts. Against 47 published barriers of cleanly laid contacts on III–V crystals, nearly all pure metals and two on an antimony-covered face, it was 0.30 eV off (root mean square), and 0.19 eV too low on average. The difference between two contacts on one crystal was 0.22 eV off, which is worse than the 0.17 eV of predicting none, though the difference between two semiconductors under one metal did beat that. These compounds, the ordered alloys and interface energies are unchecked. So these values are this method's, and aren't known to be a real contact's.", "properties": {}}, "notes": ["arsenic's chemical potential is against its layers as r²SCAN relaxed them, which lie much further apart than in grey arsenic", "every interface is clean and at 0 K; the search lets the outer 3 to 4 Å of each crystal mix, which for a reactive metal can take up most or all of the contact, as that may be only 11 Å thick", "the search is short and can miss the lowest arrangement, and the barriers have no image lowering or band bending", "the k-mesh is shifted to leave out the zone's centre, so states at a band's very edge aren't sampled; a negative barrier means that the Fermi level lies in the band, and its size is rough", "VASP supplied the band edges' small steps from the k-mesh to the true extrema, and the spin–orbit shift"], "caution": "Some of these results are doubtful; see the notes after them.", "electron_barrier_eV": 0.47, "hole_barrier_eV": 0.76, "hse06_band_gap_eV": 1.23, "interface_energy_J_per_m2": 0.35, "values_are": "means over the cells", "cells_without_a_result": 0, "barrier_standard_error_eV": 0.12, "barrier_standard_error_is": "from the difference between a cell's two interfaces", "chemical_potentials_against_the_elements_eV": {"Ga": -0.45, "As": -0.45, "Sc": -1.01}, "cells": [{"contact_face": "(010)", "contact_strains_percent": [1.9, -1.9], "area_angstrom2": 64.3, "formula": "As36Ga57Sc17", "electron_barrier_eV": 0.42, "hole_barrier_eV": 0.81, "interface_energy_J_per_m2": 0.26, "rough_electron_barriers_at_the_semiconductors_upper_and_lower_faces_from_the_field_in_its_middle_eV": [0.2, 0.64], "k_mesh": [4, 4, 1], "largest_force_eV_per_angstrom": 0.083, "relaxation_settled": true, "thickest_mixed_layer_angstrom": 0.8, "contact_atoms": 42, "contact_atoms_over_3.6_angstrom_from_the_semiconductors": 25, "structure_from_the_learned_potential": {"lattice_angstrom": [[8.019, 0.0, 0.0], [0.0, 8.019, 0.0], [-3.698, 1.539, 36.319]], "species": ["Ga", "Ga", "Ga", "Ga", "Sc", "Sc", "Sc", "Sc", "As", "Ga", "As", "As", "As", "Ga", "Ga", "Ga", "Ga", "As", "As", "As", "As", "Ga", "Ga", "Ga", "Ga", "As", "As", "As", "As", "Ga", "Ga", "Ga", "Ga", "As", "As", "As", "As", "Ga", "Ga", "Ga", "Ga", "As", "As", "As", "As", "Ga", "Ga", "Ga", "Ga", "As", "As", "As", "As", "Ga", "Ga", "Ga", "Ga", "As", "As", "As", "As", "Ga", "Ga", "Ga", "Ga", "As", "As", "As", "As", "Ga", "Ga", "Ga", "Ga", "Sc", "As", "As", "As", "As", "Sc", "Sc", "Sc", "Sc", "Ga", "Ga", "Ga", "Ga", "Ga", "Ga", "Ga", "Ga", "Sc", "Sc", "Sc", "Sc", "Ga", "Ga", "Ga", "Ga", "Ga", "Ga", "Ga", "Ga", "Sc", "Sc", "Sc", "Sc", "Ga", "Ga", "Ga", "Ga"], "cartesian_positions_angstrom": [[1.379, 6.453, -14.628], [7.94, 0.473, -14.592], [1.37, 2.511, -14.566], [7.945, 4.503, -14.202], [6.14, 6.541, -13.051], [6.181, 2.332, -13.027], [2.973, 0.386, -13.032], [2.987, 4.424, -12.978], [0.272, 0.121, -12.15], [0.12, 5.182, -11.617], [4.016, 6.374, -11.476], [3.954, 2.329, -11.434], [7.977, 2.398, -11.062], [6.086, 5.93, -10.099], [2.01, 5.859, -10.082], [5.88, 2.053, -9.79], [2.076, 2.059, -9.784], [1.981, 7.92, -8.615], [6.024, 7.939, -8.594], [5.964, 4.08, -8.459], [2.077, 4.051, -8.405], [4.004, 7.96, -7.169], [8.011, 0.008, -7.137], [8.013, 4.033, -7.083], [4.031, 4.018, -6.976], [4.008, 6.037, -5.641], [4.015, 1.946, -5.69], [8.018, 6.036, -5.678], [8.02, 2.007, -5.695], [6.015, 2.005, -4.253], [6.015, 6.015, -4.253], [2.005, 2.005, -4.253], [2.005, 6.015, -4.253], [6.015, 4.01, -2.835], [6.015, 0.0, -2.835], [2.005, 4.01, -2.835], [2.005, 0.0, -2.835], [0.0, 0.0, -1.418], [0.0, 4.01, -1.418], [4.01, 0.0, -1.418], [4.01, 4.01, -1.418], [0.0, 2.005, 0.0], [0.0, 6.015, 0.0], [4.01, 2.005, 0.0], [4.01, 6.015, 0.0], [2.005, 6.015, 1.418], [2.005, 2.005, 1.418], [6.015, 6.015, 1.418], [6.015, 2.005, 1.418], [2.005, 0.0, 2.835], [2.005, 4.01, 2.835], [6.015, 0.0, 2.835], [6.015, 4.01, 2.835], [4.01, 4.01, 4.253], [4.01, 0.0, 4.253], [8.019, 4.01, 4.253], [8.019, 0.0, 4.253], [3.996, 6.014, 5.616], [3.999, 2.005, 5.713], [8.029, 6.014, 5.702], [8.048, 2.005, 5.712], [5.955, 6.017, 7.024], [6.031, 2.006, 7.082], [2.062, 6.017, 7.074], [2.009, 2.009, 7.183], [5.928, 4.026, 8.476], [5.93, 8.004, 8.478], [2.007, 7.965, 8.596], [2.002, 4.069, 8.6], [7.864, 7.347, 9.706], [7.853, 4.689, 9.711], [4.041, 0.048, 10.048], [4.041, 3.961, 10.047], [1.669, 6.004, 11.21], [4.373, 2.005, 11.563], [4.381, 6.015, 11.572], [0.319, 0.066, 12.076], [0.316, 3.923, 12.075], [6.697, 1.997, 13.055], [6.629, 6.01, 13.127], [3.188, 0.086, 13.219], [3.189, 3.914, 13.221], [1.746, 6.009, 14.548], [1.676, 2.0, 14.766], [0.246, 4.022, 14.795], [0.245, 7.998, 14.796], [5.661, 3.998, 14.975], [5.659, 8.024, 14.984], [4.199, 6.011, 15.373], [4.194, 2.003, 15.393], [7.401, 6.012, 16.558], [7.402, 1.997, 16.59], [2.438, -0.02, 16.668], [2.44, 4.022, 16.666], [4.149, 6.007, 18.017], [4.125, 2.003, 18.032], [5.6, 8.023, 17.762], [5.6, 3.998, 17.741], [0.114, -0.012, 18.483], [0.121, 4.014, 18.469], [1.596, 2.003, 18.682], [1.598, 6.007, 18.694], [3.415, -0.048, 19.92], [3.436, 4.051, 19.946], [6.441, 2.023, 19.818], [6.413, 6.001, 19.805], [0.181, 7.95, 21.131], [0.167, 4.014, 21.132], [1.623, 1.978, 21.348], [1.705, 5.977, 21.44]]}, "structure_relaxed_in_r2scan": {"lattice_angstrom": [[8.019, 0.0, 0.0], [0.0, 8.019, 0.0], [-3.729, 1.519, 36.322]], "species": ["Ga", "Ga", "Ga", "Ga", "Sc", "Sc", "Sc", "Sc", "As", "Ga", "As", "As", "As", "Ga", "Ga", "Ga", "Ga", "As", "As", "As", "As", "Ga", "Ga", "Ga", "Ga", "As", "As", "As", "As", "Ga", "Ga", "Ga", "Ga", "As", "As", "As", "As", "Ga", "Ga", "Ga", "Ga", "As", "As", "As", "As", "Ga", "Ga", "Ga", "Ga", "As", "As", "As", "As", "Ga", "Ga", "Ga", "Ga", "As", "As", "As", "As", "Ga", "Ga", "Ga", "Ga", "As", "As", "As", "As", "Ga", "Ga", "Ga", "Ga", "Sc", "As", "As", "As", "As", "Sc", "Sc", "Sc", "Sc", "Ga", "Ga", "Ga", "Ga", "Ga", "Ga", "Ga", "Ga", "Sc", "Sc", "Sc", "Sc", "Ga", "Ga", "Ga", "Ga", "Ga", "Ga", "Ga", "Ga", "Sc", "Sc", "Sc", "Sc", "Ga", "Ga", "Ga", "Ga"], "cartesian_positions_angstrom": [[1.402, 6.506, -14.622], [7.915, 0.501, -14.612], [1.389, 2.51, -14.58], [7.971, 4.531, -14.245], [6.168, 6.555, -13.066], [6.2, 2.406, -13.05], [3.019, 0.396, -13.063], [3.083, 4.459, -13.051], [0.33, 0.116, -12.18], [0.068, 5.053, -11.596], [4.008, 6.413, -11.456], [3.963, 2.367, -11.414], [7.966, 2.386, -11.028], [6.085, 5.921, -10.118], [1.973, 5.854, -10.121], [5.874, 2.054, -9.785], [2.078, 2.048, -9.783], [1.974, 7.91, -8.609], [6.011, 7.939, -8.589], [5.952, 4.084, -8.446], [2.064, 4.056, -8.407], [3.994, 7.954, -7.173], [8.008, 0.014, -7.144], [8.01, 4.037, -7.091], [4.017, 4.016, -6.978], [4.006, 6.036, -5.632], [4.011, 1.943, -5.681], [8.016, 6.042, -5.673], [8.018, 2.011, -5.688], [6.015, 2.005, -4.253], [6.015, 6.015, -4.253], [2.005, 2.005, -4.253], [2.005, 6.015, -4.253], [6.015, 4.01, -2.835], [6.015, 0.0, -2.835], [2.005, 4.01, -2.835], [2.005, 0.0, -2.835], [0.0, 0.0, -1.418], [0.0, 4.01, -1.418], [4.01, 0.0, -1.418], [4.01, 4.01, -1.418], [0.0, 2.005, 0.0], [0.0, 6.015, 0.0], [4.01, 2.005, 0.0], [4.01, 6.015, 0.0], [2.005, 6.015, 1.418], [2.005, 2.005, 1.418], [6.015, 6.015, 1.418], [6.015, 2.005, 1.418], [2.005, 0.0, 2.835], [2.005, 4.01, 2.835], [6.015, 0.0, 2.835], [6.015, 4.01, 2.835], [4.01, 4.01, 4.253], [4.01, 0.0, 4.253], [8.019, 4.01, 4.253], [8.019, 0.0, 4.253], [3.994, 6.014, 5.613], [4.011, 2.005, 5.696], [8.024, 6.014, 5.702], [8.048, 2.004, 5.701], [5.945, 6.013, 7.046], [6.037, 2.003, 7.101], [2.066, 6.013, 7.089], [2.022, 2.004, 7.166], [5.924, 4.025, 8.49], [5.925, 8.0, 8.49], [2.009, 7.98, 8.571], [2.008, 4.046, 8.571], [7.884, 7.346, 9.716], [7.882, 4.685, 9.715], [4.021, 0.032, 10.057], [4.02, 3.968, 10.056], [1.648, 6.013, 11.324], [4.38, 2.0, 11.55], [4.413, 6.009, 11.56], [0.28, 0.068, 12.083], [0.29, 3.929, 12.082], [6.682, 2.003, 13.056], [6.624, 6.01, 13.174], [3.228, 0.057, 13.234], [3.225, 3.946, 13.23], [1.759, 6.012, 14.548], [1.653, 1.999, 14.657], [0.239, 4.03, 14.823], [0.234, 7.992, 14.833], [5.645, 3.973, 15.006], [5.646, 8.048, 15.019], [4.229, 6.01, 15.364], [4.132, 2.003, 15.364], [7.392, 6.007, 16.538], [7.414, 2.001, 16.587], [2.428, -0.033, 16.633], [2.427, 4.036, 16.634], [4.158, 6.005, 17.983], [4.129, 2.0, 17.987], [5.628, 8.02, 17.764], [5.628, 3.998, 17.735], [0.123, -0.018, 18.494], [0.13, 4.015, 18.483], [1.62, 2.0, 18.658], [1.618, 6.007, 18.692], [3.45, -0.048, 19.895], [3.457, 4.046, 19.917], [6.418, 2.021, 19.798], [6.374, 6.008, 19.809], [0.148, 7.958, 21.125], [0.136, 4.017, 21.136], [1.577, 1.987, 21.325], [1.689, 5.986, 21.41]]}}, {"contact_face": "(011)", "contact_strains_percent": [5.9, -3.5], "area_angstrom2": 64.3, "formula": "As36Ga61Sc20", "electron_barrier_eV": 0.69, "hole_barrier_eV": 0.54, "interface_energy_J_per_m2": 0.36, "rough_electron_barriers_at_the_semiconductors_upper_and_lower_faces_from_the_field_in_its_middle_eV": [0.93, 0.45], "k_mesh": [6, 2, 1], "largest_force_eV_per_angstrom": 0.086, "relaxation_settled": true, "thickest_mixed_layer_angstrom": 1.9, "contact_atoms": 48, "contact_atoms_over_3.6_angstrom_from_the_semiconductors": 27, "structure_from_the_learned_potential": {"lattice_angstrom": [[4.01, 4.01, 0.0], [-8.019, 8.019, 0.0], [2.672, -2.966, 38.185]], "species": ["Ga", "Ga", "Ga", "Ga", "Ga", "Ga", "Sc", "Sc", "Sc", "Ga", "Sc", "Sc", "As", "Sc", "As", "As", "Ga", "As", "Sc", "Ga", "Ga", "Ga", "Ga", "As", "As", "As", "As", "Ga", "Ga", "Ga", "Ga", "As", "As", "As", "As", "Ga", "Ga", "Ga", "Ga", "As", "As", "As", "As", "Ga", "Ga", "Ga", "Ga", "As", "As", "As", "As", "Ga", "Ga", "Ga", "Ga", "As", "As", "As", "As", "Ga", "Ga", "Ga", "Ga", "As", "As", "As", "As", "Ga", "Ga", "Ga", "Ga", "As", "As", "As", "As", "Ga", "Ga", "Ga", "Ga", "As", "Ga", "Sc", "As", "As", "Ga", "Sc", "Sc", "Sc", "As", "Ga", "Ga", "Sc", "Sc", "Ga", "Sc", "Ga", "Ga", "Ga", "Ga", "Ga", "Ga", "Ga", "Ga", "Ga", "Ga", "Sc", "Sc", "Sc", "Sc", "Sc", "Sc", "Ga", "Ga", "Ga", "Ga", "Ga", "Ga"], "cartesian_positions_angstrom": [[-1.386, 1.667, -15.964], [-1.471, 7.002, -15.931], [-5.4, 8.431, -15.837], [0.242, 5.377, -15.089], [-7.753, 8.14, -14.858], [-3.813, 6.698, -14.921], [-2.708, 9.462, -14.924], [-2.855, 4.036, -14.999], [1.218, 2.82, -14.723], [-4.69, 5.046, -13.006], [-1.706, 6.409, -12.983], [-5.183, 8.175, -12.895], [-1.175, 3.646, -12.953], [-0.383, 1.168, -12.241], [-3.026, 10.138, -12.241], [2.154, 2.768, -12.088], [0.773, 5.152, -12.348], [-3.741, 6.444, -11.146], [-3.125, 3.647, -11.13], [-1.408, 6.128, -10.064], [-5.916, 5.966, -9.977], [1.186, 2.015, -9.834], [-1.465, 1.805, -9.793], [-1.947, 4.028, -8.607], [-6.058, 8.008, -8.607], [-1.965, 8.002, -8.534], [1.966, 3.902, -8.427], [-4.042, 8.03, -7.147], [-3.989, 11.939, -7.08], [-3.985, 4.069, -7.11], [-0.005, 4.029, -7.029], [-0.014, 1.969, -5.688], [-0.002, 6.06, -5.684], [-3.997, 6.045, -5.692], [-4.003, 9.979, -5.66], [-6.015, 6.015, -4.253], [2.005, 2.005, -4.253], [2.005, 6.015, -4.253], [-2.005, 6.015, -4.253], [-6.015, 8.019, -2.835], [2.005, 4.01, -2.835], [-2.005, 4.01, -2.835], [-2.005, 8.019, -2.835], [-4.01, 4.01, -1.418], [-4.01, 8.019, -1.418], [4.01, 4.01, -1.418], [0.0, 4.01, -1.418], [-4.01, 6.015, 0.0], [-4.01, 10.024, 0.0], [0.0, 2.005, 0.0], [0.0, 6.015, 0.0], [2.005, 6.015, 1.418], [-2.005, 6.015, 1.418], [-6.015, 6.015, 1.418], [2.005, 2.005, 1.418], [-2.005, 4.01, 2.835], [-2.005, 8.019, 2.835], [-6.015, 8.019, 2.835], [2.005, 4.01, 2.835], [4.01, 4.01, 4.253], [0.0, 4.01, 4.253], [0.0, 8.019, 4.253], [-4.01, 8.019, 4.253], [0.009, 1.989, 5.638], [-0.018, 6.038, 5.628], [-4.028, 6.024, 5.727], [-3.985, 10.002, 5.697], [-2.018, 2.073, 6.994], [-6.021, 9.902, 7.06], [-1.966, 6.118, 7.11], [-2.028, 9.968, 7.23], [1.858, 3.999, 8.271], [-1.992, 4.072, 8.417], [-5.941, 7.986, 8.649], [-1.941, 7.982, 8.743], [3.808, 4.014, 9.57], [-0.01, 4.203, 9.804], [-3.836, 4.441, 9.974], [-3.416, 6.998, 10.647], [-0.04, 2.033, 10.995], [0.265, 6.193, 11.191], [-6.012, 8.037, 11.414], [-4.394, 10.439, 11.514], [-1.714, 6.669, 12.637], [-1.769, 1.984, 12.766], [-3.415, 4.266, 13.017], [1.278, 2.709, 13.17], [-3.153, 8.938, 13.293], [-4.823, 6.518, 13.381], [3.876, 4.137, 13.448], [-0.868, 3.923, 14.636], [-2.271, 6.399, 15.272], [-6.05, 7.878, 15.305], [-4.902, 10.523, 15.315], [1.836, 5.032, 15.353], [-5.005, 5.109, 15.515], [-3.06, 3.635, 16.033], [0.595, 2.36, 16.12], [-3.38, 8.864, 16.269], [3.777, 4.238, 17.319], [-4.332, 6.833, 17.418], [-0.252, 5.691, 17.299], [1.309, 3.912, 18.157], [-2.699, 10.557, 18.267], [-2.624, 5.206, 18.201], [-1.576, 2.584, 18.249], [-5.591, 9.271, 18.271], [-1.632, 7.925, 18.356], [3.48, 3.81, 20.198], [-4.484, 6.465, 20.27], [-0.517, 5.168, 20.212], [0.57, 2.521, 20.198], [-3.465, 9.154, 20.27], [-3.422, 3.857, 20.244], [-1.834, 2.194, 21.162], [-5.858, 8.856, 21.164], [-1.8, 7.588, 21.283]]}, "structure_relaxed_in_r2scan": {"lattice_angstrom": [[4.01, 4.01, 0.0], [-8.019, 8.019, 0.0], [2.713, -2.956, 38.142]], "species": ["Ga", "Ga", "Ga", "Ga", "Ga", "Ga", "Sc", "Sc", "Sc", "Ga", "Sc", "Sc", "As", "Sc", "As", "As", "Ga", "As", "Sc", "Ga", "Ga", "Ga", "Ga", "As", "As", "As", "As", "Ga", "Ga", "Ga", "Ga", "As", "As", "As", "As", "Ga", "Ga", "Ga", "Ga", "As", "As", "As", "As", "Ga", "Ga", "Ga", "Ga", "As", "As", "As", "As", "Ga", "Ga", "Ga", "Ga", "As", "As", "As", "As", "Ga", "Ga", "Ga", "Ga", "As", "As", "As", "As", "Ga", "Ga", "Ga", "Ga", "As", "As", "As", "As", "Ga", "Ga", "Ga", "Ga", "As", "Ga", "Sc", "As", "As", "Ga", "Sc", "Sc", "Sc", "As", "Ga", "Ga", "Sc", "Sc", "Ga", "Sc", "Ga", "Ga", "Ga", "Ga", "Ga", "Ga", "Ga", "Ga", "Ga", "Ga", "Sc", "Sc", "Sc", "Sc", "Sc", "Sc", "Ga", "Ga", "Ga", "Ga", "Ga", "Ga"], "cartesian_positions_angstrom": [[-1.431, 1.619, -15.938], [-1.492, 7.021, -15.912], [-5.419, 8.411, -15.835], [0.164, 5.345, -15.141], [-7.736, 8.129, -14.869], [-3.806, 6.713, -14.93], [-2.665, 9.453, -14.892], [-2.861, 3.996, -14.941], [1.176, 2.817, -14.725], [-4.647, 5.067, -12.987], [-1.735, 6.446, -12.984], [-5.102, 8.178, -12.902], [-1.127, 3.61, -12.934], [-0.436, 1.091, -12.245], [-2.992, 10.196, -12.243], [2.121, 2.659, -12.106], [0.754, 5.228, -12.396], [-3.716, 6.461, -11.095], [-3.114, 3.645, -11.125], [-1.377, 6.134, -10.033], [-5.913, 5.982, -9.98], [1.177, 2.032, -9.827], [-1.455, 1.844, -9.777], [-1.939, 4.044, -8.575], [-6.065, 8.02, -8.594], [-1.97, 8.016, -8.516], [1.976, 3.914, -8.436], [-4.04, 8.03, -7.151], [-3.994, 11.941, -7.077], [-3.98, 4.071, -7.107], [0.013, 4.031, -7.029], [-0.012, 1.972, -5.683], [0.001, 6.06, -5.674], [-4.001, 6.05, -5.685], [-4.005, 9.979, -5.655], [-6.015, 6.015, -4.253], [2.005, 2.005, -4.253], [2.005, 6.015, -4.253], [-2.005, 6.015, -4.253], [-6.015, 8.019, -2.835], [2.005, 4.01, -2.835], [-2.005, 4.01, -2.835], [-2.005, 8.019, -2.835], [-4.01, 4.01, -1.418], [-4.01, 8.019, -1.418], [4.01, 4.01, -1.418], [0.0, 4.01, -1.418], [-4.01, 6.015, 0.0], [-4.01, 10.024, 0.0], [0.0, 2.005, 0.0], [0.0, 6.015, 0.0], [2.005, 6.015, 1.418], [-2.005, 6.015, 1.418], [-6.015, 6.015, 1.418], [2.005, 2.005, 1.418], [-2.005, 4.01, 2.835], [-2.005, 8.019, 2.835], [-6.015, 8.019, 2.835], [2.005, 4.01, 2.835], [4.01, 4.01, 4.253], [0.0, 4.01, 4.253], [0.0, 8.019, 4.253], [-4.01, 8.019, 4.253], [-0.0, 1.993, 5.632], [-0.023, 6.037, 5.627], [-4.031, 6.022, 5.724], [-3.988, 10.005, 5.694], [-2.022, 2.079, 6.993], [-6.032, 9.904, 7.052], [-1.967, 6.118, 7.118], [-2.031, 9.964, 7.23], [1.844, 4.003, 8.252], [-1.992, 4.065, 8.422], [-5.948, 7.991, 8.629], [-1.944, 7.983, 8.747], [3.798, 4.012, 9.545], [-0.003, 4.218, 9.812], [-3.837, 4.465, 9.994], [-3.421, 7.0, 10.683], [-0.041, 2.021, 10.972], [0.278, 6.204, 11.206], [-6.021, 8.032, 11.398], [-4.445, 10.474, 11.502], [-1.714, 6.637, 12.663], [-1.763, 1.964, 12.748], [-3.368, 4.277, 13.014], [1.249, 2.718, 13.157], [-3.204, 8.907, 13.224], [-4.896, 6.477, 13.312], [3.846, 4.118, 13.436], [-0.907, 3.883, 14.748], [-2.156, 6.439, 15.3], [-6.038, 7.885, 15.252], [-4.899, 10.522, 15.295], [1.81, 5.063, 15.34], [-4.981, 5.2, 15.51], [-3.164, 3.63, 16.071], [0.648, 2.349, 16.145], [-3.343, 8.88, 16.252], [3.766, 4.257, 17.32], [-4.317, 6.867, 17.391], [-0.235, 5.676, 17.352], [1.344, 3.909, 18.181], [-2.695, 10.557, 18.218], [-2.615, 5.221, 18.183], [-1.539, 2.615, 18.23], [-5.588, 9.288, 18.238], [-1.61, 7.927, 18.335], [3.503, 3.79, 20.176], [-4.47, 6.44, 20.244], [-0.521, 5.15, 20.222], [0.598, 2.494, 20.216], [-3.448, 9.126, 20.253], [-3.402, 3.847, 20.246], [-1.793, 2.163, 21.121], [-5.836, 8.789, 21.126], [-1.778, 7.581, 21.298]]}}, {"contact_face": "(110)", "contact_strains_percent": [3.3, 1.9], "area_angstrom2": 64.3, "formula": "As36Ga63Sc20", "electron_barrier_eV": 0.3, "hole_barrier_eV": 0.92, "interface_energy_J_per_m2": 0.43, "rough_electron_barriers_at_the_semiconductors_upper_and_lower_faces_from_the_field_in_its_middle_eV": [0.17, 0.43], "k_mesh": [4, 4, 1], "largest_force_eV_per_angstrom": 0.083, "relaxation_settled": true, "thickest_mixed_layer_angstrom": 2.3, "contact_atoms": 51, "contact_atoms_over_3.6_angstrom_from_the_semiconductors": 32, "structure_from_the_learned_potential": {"lattice_angstrom": [[8.019, 0.0, 0.0], [0.0, 8.019, 0.0], [-2.052, 0.833, 39.047]], "species": ["Ga", "Ga", "Ga", "Ga", "Sc", "Sc", "As", "Ga", "Ga", "Ga", "Sc", "Sc", "As", "Ga", "Sc", "As", "As", "Ga", "Ga", "Ga", "Ga", "As", "As", "As", "As", "Ga", "Ga", "Ga", "Ga", "As", "As", "As", "As", "Ga", "Ga", "Ga", "Ga", "As", "As", "As", "As", "Ga", "Ga", "Ga", "Ga", "As", "As", "As", "As", "Ga", "Ga", "Ga", "Ga", "As", "As", "As", "As", "Ga", "Ga", "Ga", "Ga", "As", "As", "As", "As", "Ga", "Ga", "Ga", "Ga", "As", "As", "As", "As", "Ga", "Ga", "Ga", "Ga", "As", "As", "As", "As", "Sc", "Sc", "Sc", "Ga", "Ga", "Ga", "Sc", "Sc", "Ga", "Ga", "Ga", "Ga", "Sc", "Sc", "Ga", "Ga", "Ga", "Ga", "Sc", "Sc", "Ga", "Ga", "Ga", "Ga", "Sc", "Sc", "Ga", "Ga", "Ga", "Ga", "Sc", "Sc", "Ga", "Ga", "Ga", "Ga", "Sc", "Sc"], "cartesian_positions_angstrom": [[5.73, 6.872, -15.512], [1.77, 2.924, -15.492], [1.194, 5.466, -15.254], [5.113, 1.263, -15.133], [3.954, 4.73, -14.589], [7.933, 0.843, -14.249], [6.216, 3.151, -13.859], [2.984, 1.556, -13.697], [7.003, 5.658, -13.703], [2.075, 7.092, -13.491], [0.992, 3.843, -12.908], [5.006, 7.474, -12.668], [3.178, 5.438, -11.981], [7.942, 7.203, -11.834], [5.489, 4.023, -11.497], [0.043, 1.891, -11.359], [4.039, 1.683, -11.291], [6.136, 6.356, -10.12], [1.519, 6.035, -10.088], [2.025, 1.885, -9.881], [6.124, 1.85, -9.782], [6.017, 4.119, -8.651], [1.945, 4.021, -8.629], [2.042, 7.906, -8.508], [6.086, 7.974, -8.327], [3.976, 4.072, -7.189], [0.008, 3.998, -7.141], [3.993, 8.008, -7.036], [0.116, 7.991, -7.005], [4.011, 6.0, -5.666], [4.003, 2.052, -5.721], [8.023, 5.969, -5.662], [8.022, 2.014, -5.678], [6.015, 2.005, -4.253], [6.015, 6.015, -4.253], [2.005, 2.005, -4.253], [2.005, 6.015, -4.253], [6.015, 4.01, -2.835], [6.015, 0.0, -2.835], [2.005, 4.01, -2.835], [2.005, 0.0, -2.835], [0.0, 0.0, -1.418], [0.0, 4.01, -1.418], [4.01, 0.0, -1.418], [4.01, 4.01, -1.418], [0.0, 2.005, 0.0], [0.0, 6.015, 0.0], [4.01, 2.005, 0.0], [4.01, 6.015, 0.0], [2.005, 6.015, 1.418], [2.005, 2.005, 1.418], [6.015, 6.015, 1.418], [6.015, 2.005, 1.418], [2.005, 0.0, 2.835], [2.005, 4.01, 2.835], [6.015, 0.0, 2.835], [6.015, 4.01, 2.835], [4.01, 4.01, 4.253], [4.01, 0.0, 4.253], [8.019, 4.01, 4.253], [8.019, 0.0, 4.253], [3.998, 6.005, 5.697], [4.008, 2.016, 5.675], [8.025, 6.006, 5.683], [8.02, 2.009, 5.703], [6.021, 5.96, 7.073], [5.994, 2.053, 7.088], [2.023, 2.019, 7.09], [1.99, 6.002, 7.111], [5.995, 8.005, 8.436], [2.02, 0.015, 8.528], [2.029, 3.997, 8.563], [6.026, 4.017, 8.6], [7.973, 0.12, 9.84], [4.057, 7.959, 9.915], [0.066, 3.976, 9.996], [3.991, 4.072, 10.02], [0.084, 6.156, 11.311], [3.986, 1.964, 11.383], [8.017, 1.952, 11.612], [4.047, 6.022, 11.623], [6.04, 7.888, 12.208], [2.089, 0.281, 12.409], [6.328, 4.324, 12.495], [1.013, 3.866, 13.422], [4.725, 2.014, 13.762], [0.313, 6.442, 13.817], [3.405, 5.452, 14.276], [7.574, 1.538, 14.419], [5.994, 6.497, 14.775], [2.347, 2.3, 14.864], [5.732, 3.886, 15.233], [1.827, 7.825, 15.259], [4.514, 0.464, 16.034], [0.514, 4.458, 16.063], [7.36, 7.684, 16.631], [3.372, 3.732, 16.672], [2.733, 6.247, 17.029], [6.732, 2.275, 17.012], [5.608, 5.533, 17.644], [1.58, 1.525, 17.666], [4.421, 2.226, 18.387], [0.413, 6.247, 18.379], [7.856, 3.725, 18.755], [3.84, 7.742, 18.736], [6.69, 0.47, 19.408], [2.681, 4.452, 19.407], [1.503, 7.749, 20.079], [5.544, 3.708, 20.075], [4.974, 6.253, 20.394], [0.919, 2.223, 20.446], [7.782, 5.532, 21.113], [3.771, 1.505, 21.144], [6.606, 2.241, 21.876], [2.611, 6.232, 21.763], [2.055, 3.663, 22.162], [5.986, 7.776, 22.166], [0.832, 0.441, 22.82], [4.879, 4.544, 22.731]]}, "structure_relaxed_in_r2scan": {"lattice_angstrom": [[8.019, 0.0, 0.0], [0.0, 8.019, 0.0], [-2.093, 0.815, 39.076]], "species": ["Ga", "Ga", "Ga", "Ga", "Sc", "Sc", "As", "Ga", "Ga", "Ga", "Sc", "Sc", "As", "Ga", "Sc", "As", "As", "Ga", "Ga", "Ga", "Ga", "As", "As", "As", "As", "Ga", "Ga", "Ga", "Ga", "As", "As", "As", "As", "Ga", "Ga", "Ga", "Ga", "As", "As", "As", "As", "Ga", "Ga", "Ga", "Ga", "As", "As", "As", "As", "Ga", "Ga", "Ga", "Ga", "As", "As", "As", "As", "Ga", "Ga", "Ga", "Ga", "As", "As", "As", "As", "Ga", "Ga", "Ga", "Ga", "As", "As", "As", "As", "Ga", "Ga", "Ga", "Ga", "As", "As", "As", "As", "Sc", "Sc", "Sc", "Ga", "Ga", "Ga", "Sc", "Sc", "Ga", "Ga", "Ga", "Ga", "Sc", "Sc", "Ga", "Ga", "Ga", "Ga", "Sc", "Sc", "Ga", "Ga", "Ga", "Ga", "Sc", "Sc", "Ga", "Ga", "Ga", "Ga", "Sc", "Sc", "Ga", "Ga", "Ga", "Ga", "Sc", "Sc"], "cartesian_positions_angstrom": [[5.801, 6.896, -15.531], [1.818, 2.957, -15.48], [1.157, 5.472, -15.228], [5.097, 1.272, -15.171], [3.971, 4.758, -14.583], [7.936, 0.82, -14.248], [6.232, 3.081, -13.844], [2.964, 1.503, -13.68], [6.92, 5.596, -13.726], [2.11, 7.047, -13.479], [0.961, 3.847, -12.915], [4.972, 7.42, -12.705], [3.187, 5.367, -11.95], [7.909, 7.195, -11.884], [5.528, 4.072, -11.544], [0.061, 1.938, -11.323], [4.059, 1.687, -11.286], [6.073, 6.39, -10.128], [1.49, 6.023, -10.134], [2.049, 1.919, -9.871], [6.145, 1.895, -9.776], [6.024, 4.136, -8.618], [1.954, 4.04, -8.604], [2.031, 7.906, -8.517], [6.06, 8.004, -8.325], [3.978, 4.072, -7.191], [0.009, 3.994, -7.139], [3.974, 8.011, -7.041], [0.105, 7.991, -7.02], [4.012, 6.001, -5.656], [4.001, 2.055, -5.706], [8.021, 5.97, -5.653], [8.023, 2.012, -5.668], [6.015, 2.005, -4.253], [6.015, 6.015, -4.253], [2.005, 2.005, -4.253], [2.005, 6.015, -4.253], [6.015, 4.01, -2.835], [6.015, 0.0, -2.835], [2.005, 4.01, -2.835], [2.005, 0.0, -2.835], [0.0, 0.0, -1.418], [0.0, 4.01, -1.418], [4.01, 0.0, -1.418], [4.01, 4.01, -1.418], [0.0, 2.005, 0.0], [0.0, 6.015, 0.0], [4.01, 2.005, 0.0], [4.01, 6.015, 0.0], [2.005, 6.015, 1.418], [2.005, 2.005, 1.418], [6.015, 6.015, 1.418], [6.015, 2.005, 1.418], [2.005, 0.0, 2.835], [2.005, 4.01, 2.835], [6.015, 0.0, 2.835], [6.015, 4.01, 2.835], [4.01, 4.01, 4.253], [4.01, 0.0, 4.253], [8.019, 4.01, 4.253], [8.019, 0.0, 4.253], [3.991, 6.006, 5.677], [4.001, 2.014, 5.658], [8.026, 6.01, 5.664], [8.017, 2.008, 5.687], [6.019, 5.969, 7.059], [5.986, 2.04, 7.084], [2.02, 2.02, 7.1], [1.985, 6.012, 7.119], [5.97, 7.999, 8.415], [1.989, 0.019, 8.522], [2.019, 4.007, 8.554], [6.026, 4.018, 8.544], [7.933, 0.122, 9.856], [4.032, 7.932, 9.913], [0.036, 3.958, 9.992], [4.013, 4.1, 9.993], [0.157, 6.154, 11.295], [4.014, 1.989, 11.315], [7.998, 1.965, 11.615], [4.078, 6.013, 11.607], [6.075, 7.856, 12.277], [2.141, 0.405, 12.492], [6.434, 4.356, 12.578], [1.089, 3.871, 13.444], [4.736, 1.978, 13.686], [0.302, 6.545, 13.785], [3.427, 5.521, 14.297], [7.611, 1.584, 14.39], [6.045, 6.408, 14.827], [2.379, 2.266, 14.872], [5.675, 3.808, 15.247], [1.819, 7.798, 15.296], [4.545, 0.466, 16.009], [0.508, 4.53, 16.041], [7.355, 7.703, 16.629], [3.356, 3.739, 16.692], [2.754, 6.24, 17.043], [6.74, 2.25, 17.009], [5.618, 5.522, 17.67], [1.612, 1.525, 17.687], [4.422, 2.224, 18.397], [0.392, 6.248, 18.404], [7.853, 3.722, 18.732], [3.84, 7.734, 18.739], [6.679, 0.475, 19.439], [2.694, 4.444, 19.443], [1.491, 7.767, 20.085], [5.546, 3.687, 20.116], [4.97, 6.23, 20.404], [0.908, 2.228, 20.45], [7.767, 5.526, 21.135], [3.754, 1.516, 21.166], [6.59, 2.235, 21.955], [2.581, 6.26, 21.797], [2.018, 3.694, 22.164], [5.99, 7.757, 22.159], [0.811, 0.42, 22.86], [4.838, 4.495, 22.749]]}}], "notes_on_the_results": {"notes": ["the chemical potentials given are in the middle of the range that the two crystals allow; the search could add or remove atoms at those, as if from a reservoir, and the interface energy includes what that gained; had the two crystals been their only source, with pure elements left over, the same cells would give about 1.1 J/m², or less if those elements reacted in turn", "at electron barriers under 0.23 eV the Fermi level is inside r²SCAN's own conduction band, whose electrons may hold the barrier up", "in 2 of its 3 cells the two crystals have mixed, so the interface isn't abrupt: the barrier there is that of the mixed layer found, and not of the contact's own crystal and face, and the interface energy includes the heat of that reaction, as far as this thin cell and short search let it go", "the calculated gap is 0.2 to 0.4 eV narrower than the measured one"]}, "run_times": ["structure search with the learned potential PET-MAD, 3 runs (110 to 119 atoms): 555 to 692 s each on 16 vCPUs (AMD EPYC).", "r²SCAN relaxation in our DFT code, 3 runs (110 to 119 atoms): 92 to 102 s each on 16 vCPUs (Intel Xeon).", "r²SCAN single point in our DFT code (110 atoms): 1,113 s on 16 vCPUs (Intel Xeon).", "r²SCAN single point in our DFT code, 2 runs (117 to 119 atoms): 132 to 154 s each on 16 vCPUs (AMD EPYC, Intel Xeon)."]}